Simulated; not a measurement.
{"formula": "AuAsS", "space_group": "Pca2_1", "property": "effective masses", "method": {"name": "r²SCAN+rVV10 without spin–orbit coupling or phonons, as the bare bands' conductivity masses, averaged over each edge's carriers at 300 K", "program": "The DFT code and BoltzTraP2 26.3.1", "known_error": "In our tests against HSE06 with spin–orbit coupling, r²SCAN's mean masses were 8% off for the electrons of 12 semiconductors and 13% off for the holes of nine, which were mostly too light."}, "notes": ["The layers lie in the bc plane.", "A carrier's mass is the harmonic mean over directions.", "The distance to the next band is the least at one k-point, among the states within 0.1 eV of the edge.", "Coordinates of k are in the reciprocal axes of the conventional cell."], "caution": "The crystal's structure or ground state is in some doubt; see the notes after the results.", "structure": {"cell": {"a": 7.948, "b": 5.825, "c": 5.666}, "sites": [["Au", "4a", 0.0016, 0.2494, 0], ["As", "4a", 0.0988, 0.1393, 0.4011], ["S", "4a", 0.0871, 0.6406, 0.1033]], "relaxed_in": "r²SCAN+rVV10", "starting_structure": "a calculated one from the Alexandria database"}, "values": {"electron_mass_mₑ": 0.4, "electron_masses_by_direction_mₑ": {"along c": 0.25, "along b": 0.56, "along a": 0.64}, "electron_mass_within_layers_mₑ": 0.34, "electron_density_of_states_mass_mₑ": 0.7, "effective_density_of_conduction_states_at_300_K_per_cm3": 1.5e+19, "conduction_bottom_at": "near k = (0, 0.5, 0.32)", "distance_to_the_next_conduction_band_eV": 0.14, "hole_mass_mₑ": 0.55, "hole_masses_by_direction_mₑ": {"along a": 0.34, "along c": 0.53, "along b": 1.6}, "hole_mass_within_layers_mₑ": 0.79, "hole_density_of_states_mass_mₑ": 1.3, "effective_density_of_valence_states_at_300_K_per_cm3": 3.8e+19, "valence_top_at": "near k = (0, 0, 0.29)", "distance_to_the_next_valence_band_eV": 0.46}, "ground_state": {"method": "r²SCAN+rVV10", "program": "dft", "energy_above_hull_meV_per_atom": 5, "magnetic_order": "none"}, "notes_on_the_results": {"notes": ["The remaining notes are on the crystal's structure and ground state.", "At its size, the gap in r²SCAN+rVV10 is typically 20 to 40% too narrow, by our tests, and can be under half the real one."]}, "run_times": {"this_property": ["r²SCAN+rVV10 single point with band energies, 6 runs (12 atoms, 96 k-points): from 15 s (bands at 45 k-points) to 28 s (bands at 320 k-points) on 16 vCPUs (AMD EPYC), summing to 2.3 min.", "r²SCAN+rVV10 single point with band energies (12 atoms, 96 k-points, bands at 2 k-points): 25 s on 4 vCPUs (AMD EPYC).", "BoltzTraP2, band interpolation and Boltzmann transport (12 atoms, 6 bands, 767 irreducible k-points): 18 s on 4 vCPUs (AMD EPYC).", "Together these used 40 vCPU-minutes."]}}